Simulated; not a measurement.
{"formula": "Ti4GeN3", "space_group": "P6_3/mmc", "property": "Raman spectrum", "method": {"name": "harmonic modes at Γ, from force constants by perturbation theory in r²SCAN", "program": "The DFT code, with our own scripts for the modes and their symmetries", "known_error": "In our tests on 8 metals, half of 23 measured Raman lines were met within 2.1%, but three were 13 to 15% off."}, "notes": ["Only a few kinds of bond are examined in naming a mode's motion, so it may also stretch others.", "The lines' areas aren't calculated.", "The k-points can move a metal's low modes far: in our tests a denser mesh raised one by half in one metal, and made a large imaginary one real in another."], "caution": "Some of these results are doubtful; see the notes after them.", "structure": {"cell": {"a": 3.008, "c": 22.652}, "sites": [["Ti", "4e", 0, 0, 0.1582], ["Ti", "4f", "1/3", "2/3", 0.055], ["Ge", "2c", "1/3", "2/3", 0.25], ["N", "2a", 0, 0, 0], ["N", "4f", "1/3", "2/3", 0.6078]], "relaxed_in": "r²SCAN", "starting_structure": "a calculated one, made by putting other elements into a structure from the Materials Project or the Crystallography Open Database and relaxing it with the learned potential PET-OMat"}, "values": {"lines_allowed_by_symmetry": 10, "strongest_line_cm-1": null, "strongest_line_percent_of_area": null, "strongest_line_efficiency_1e-9_per_cm_per_sr": null, "total_efficiency_1e-9_per_cm_per_sr": null, "lines": [{"frequency_cm-1": 77, "symmetry": "E2g", "kinetic_energy_and_motion": "Ge 70%, Ti 27%"}, {"frequency_cm-1": 141, "symmetry": "E1g", "kinetic_energy_and_motion": "Ti 89%"}, {"frequency_cm-1": 146, "symmetry": "E2g", "kinetic_energy_and_motion": "Ti 63%, Ge 29%"}, {"frequency_cm-1": 218, "symmetry": "E2g", "kinetic_energy_and_motion": "Ti 99%"}, {"frequency_cm-1": 223, "symmetry": "E1g", "kinetic_energy_and_motion": "Ti 100%"}, {"frequency_cm-1": 232, "symmetry": "A1g", "kinetic_energy_and_motion": "Ti 88%"}, {"frequency_cm-1": 362, "symmetry": "A1g", "kinetic_energy_and_motion": "Ti 100%"}, {"frequency_cm-1": 551, "symmetry": "A1g", "kinetic_energy_and_motion": "N 88%; stretches Ti–N"}, {"frequency_cm-1": 575, "symmetry": "E2g", "kinetic_energy_and_motion": "N 89%; stretches Ti–N"}, {"frequency_cm-1": 576, "symmetry": "E1g", "kinetic_energy_and_motion": "N 89%; stretches Ti–N"}], "optical_modes_by_where_symmetry_allows_them": {"Raman": "3A1g + 3E1g + 4E2g", "infrared": "4A2u + 4E1u", "neither Raman nor infrared": "4B1g + 4B2u + 4E2u"}}, "ground_state": {"method": "r²SCAN", "program": "dft", "energy_above_hull_meV_per_atom": 10, "magnetic_order": "none"}, "notes_on_the_results": {"notes": ["In r²SCAN the crystal has no gap, so any laser would be in resonance.", "A separate calculation of its harmonic spectrum, by frozen waves, found no imaginary mode at its own wavevectors."]}, "run_times": {"this_property": ["r²SCAN DFPT Γ-point phonons with their ground state (16 atoms, 768 k-points): 32 min on 16 vCPUs (Intel Xeon)."]}}